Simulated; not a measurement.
{"property": "binding energies and charge levels of a defect pair", "host": "polar orthorhombic HfO₂", "formula": "HfO2", "space_group": "Pca2_1", "defect": "Al on a site of Hf next to Si on a site of Hf", "symbol": "Al_Hf–Si_Hf", "method": "The defects' values and the gaps are calculated by DFT, and not measured. The main ones are the hybrid HSE06's, with PBE0's and r²SCAN's beside them where those were obtained. The program is the DFT code, a plane-wave PAW code, at 420 eV, with one mean-value k-point in each supercell. In every functional the cell is held at r²SCAN's lattice, and the host's sites and the distances between them are r²SCAN's. At each charge r²SCAN relaxed many starts in the small cell (sites, bonds made or broken, spins and random moves), and the best of those in the main cell. HSE06 then relaxed the best few at the charges that might be stable, with further starts where a carrier might settle on one atom. PBE0, whose gap is wider, relaxed HSE06's lowest states again. Charged cells have Kumagai and Oba's correction (Phys. Rev. B 89, 195205), by our own code, with the static permittivity. Band edges are the perfect crystal's in the same functional, a hybrid's from a coarse mesh plus r²SCAN's change to a fine one, and they aren't shifted to the measured gap. As a check of the size, r²SCAN's lowest structures were relaxed again in the large cell. There is no spin–orbit coupling, dispersion term or vibrational energy. Each run's spin is collinear and fixed. Open shells with no net spin were tried only on dangling bonds in a covalent crystal, or where some moments had turned over by themselves. Holes on separate anions were mostly tried only with parallel spins, so their net spin is undecided.", "known_error": "Against 60 measured levels of pairs, most of them in Si and none a deep one in an oxide, this method's HSE06 missed by 0.09 eV on average and by at most 0.42, so close levels or spins may be in the wrong order, and 14 of the 60 came out metastable or at or beyond a band's edge. Against 18 measured binding energies HSE06 missed by 0.21 eV on average and by at most 0.74, nearly always binding too strongly. Other functionals' values weren't checked against measurements. Levels in wide-gap oxides and nitrides are probably less sure, since they move with the share of exact exchange. The large cell moved about 95% of r²SCAN's levels and bindings by 0.09 eV or less, though it tends to move a layered host's further. Searching 61 defects again, with three times the random moves, found a lower state in HSE06 for 5 of them, by 0.2 to 0.5 eV, and at 7 of 183 stable charges.", "definitions": "The two parts are nearest neighbours of their kinds of site, and an interstitial lies beside its partner or on an atom beside it. A binding energy is the separate parts' energy less the pair's, so it's positive where they attract. At a fixed charge the parts share it in the cheapest way that their counted states allow, which may leave a hole (h⁺) or an electron (e⁻) to the crystal. At a given Fermi level each has its own stable charge, and electrons come and go at that level. A neutral defect is the lowest of its neutral state and its charged ones with their carriers given to the crystal, at the band's edge or self-trapped. Each charge has the lowest sites, shape and spin that were found for it, so a level may join states on unlike sites. Levels are thermodynamic. Stable charges, structures and unlabelled values are HSE06's. A level at or just beyond an edge is of a localised state, and may lie inside the real gap, above all where HSE06's is too narrow. Another functional's values are for the same charges, from its own valence band, and may lie outside its own gap. They're left out where no such state was obtained in it, or its lowest isn't counted. A state isn't counted if a carrier has over 30% of its weight spread on the far half of the atoms, so shallow, hydrogen-like levels are missing, and such a donor or acceptor shows as charged across the gap. Nor is one in which the host breaks down at an extreme charge, by joining its anions with more holes than the parts bring or by further atoms leaving their sites, though most that have a milder charge's shape do count, as do most pairs with v_O at +2. Such states weren't searched in full. A state's energy is its cell's less the perfect cell's, with its electrons exchanged at the valence band's top and no reservoir for its atoms. Its nearest atoms are in Å from its middle. An atom's moment is the spin in its share of the cell, which can be a neighbour's dangling bond's. A small v is a vacancy.", "notes_with_values_in_HSE06_unless_they_name_another_method": ["At charges of +5 and above the search is much less sure in this polar host. In HSE06, like defects in polar HfO₂ and Hf₀.₅Zr₀.₅O₂ differed there by up to 2 eV.", "Some of these results are doubtful; see the notes after them."], "band_gap_eV": {"HSE06": 6.08, "PBE0": 6.85, "r2SCAN": 4.94}, "binding_energies": {"at_fixed_charge": [{"reaction": "Al_Hf(+1) + Si_Hf(+1) → Al_Hf–Si_Hf(+2)", "binding_eV": {"HSE06": 0.72, "PBE0": 0.72, "r2SCAN": 0.82, "r2SCAN_in_the_large_cell": 0.74}}, {"reaction": "Al_Hf(0) + Si_Hf(+1) → Al_Hf–Si_Hf(+1)", "doubt": "Undecided, since in HSE06 it would move by +0.6 eV with the rearranged states that aren't counted.", "binding_eV": {"HSE06": 0.57, "PBE0": 0.57}}, {"reaction": "Al_Hf(0) + Si_Hf(0) → Al_Hf–Si_Hf(0)", "binding_eV": {"HSE06": 0.69, "PBE0": 0.69, "r2SCAN": 0.67, "r2SCAN_in_the_large_cell": 0.65}}, {"reaction": "Al_Hf(-1) + Si_Hf(0) → Al_Hf–Si_Hf(-1)", "binding_eV": {"HSE06": 0.72, "PBE0": 0.72, "r2SCAN": 0.68, "r2SCAN_in_the_large_cell": 0.65}}, {"reaction": "Al_Hf(-1) + Si_Hf(-2) → Al_Hf–Si_Hf(-3)", "binding_eV": {"HSE06": 0.38, "PBE0": 0.38, "r2SCAN": 0.38, "r2SCAN_in_the_large_cell": 0.29}}], "by_fermi_level_in_HSE06": [{"fermi_level": "the host's own trapped hole's", "reaction": "Al_Hf(+1) + Si_Hf(+1) → Al_Hf–Si_Hf(+2)", "doubt": "Undecided, since in HSE06 it would move by -0.5 eV with the rearranged states that aren't counted.", "binding_eV": {"HSE06": 0.72}}, {"fermi_level": "mid-gap", "reaction": "Al_Hf(-1) + Si_Hf(0) → Al_Hf–Si_Hf(-1)", "binding_eV": {"HSE06": 0.72}}, {"fermi_level": "the conduction band's bottom", "reaction": "Al_Hf(-1) + Si_Hf(-2) → Al_Hf–Si_Hf(-3)", "binding_eV": {"HSE06": 0.38}}], "between_neutral_defects_in_HSE06": {"binding_eV": {"HSE06": 0.69}, "with_their_carriers_in_the_crystal": []}}, "stable_charges_in_HSE06": [2, 1, 0, -1, -3], "charge_transition_levels": [{"transition": "(+2/+1)", "above_valence_band_eV": {"HSE06": 0.63, "PBE0": 1.01}, "below_conduction_band_in_HSE06_eV": 5.46}, {"transition": "(+1/0)", "above_valence_band_eV": {"HSE06": 0.85, "PBE0": 1.24}, "below_conduction_band_in_HSE06_eV": 5.23}, {"transition": "(0/-1)", "above_valence_band_eV": {"HSE06": 0.98, "PBE0": 1.37, "r2SCAN": 0.34, "r2SCAN_in_the_large_cell": 0.34}, "below_conduction_band_in_HSE06_eV": 5.1}, {"transition": "(-1/-3)", "above_valence_band_eV": {"HSE06": 5.18, "PBE0": 5.58, "r2SCAN": 4.39, "r2SCAN_in_the_large_cell": 4.43}, "below_conduction_band_in_HSE06_eV": 0.9}], "levels_of_metastable_charges_between": [{"transition": "(-1/-2)", "above_valence_band_eV": {"HSE06": 5.4, "r2SCAN": 4.52}, "below_conduction_band_in_HSE06_eV": 0.69}, {"transition": "(-2/-3)", "above_valence_band_eV": {"HSE06": 4.97, "r2SCAN": 4.26}, "below_conduction_band_in_HSE06_eV": 1.12}], "parts_alone": {"Al_Hf": {"stable_charges_in_HSE06": [1, 0, -1], "charge_transition_levels": [{"transition": "(+1/0)", "above_valence_band_eV": {"HSE06": 0.48, "PBE0": 0.86, "r2SCAN": -0.15, "r2SCAN_in_the_large_cell": -0.13}, "below_conduction_band_in_HSE06_eV": 5.61}, {"transition": "(0/-1)", "above_valence_band_eV": {"HSE06": 1.01, "PBE0": 1.4, "r2SCAN": 0.35, "r2SCAN_in_the_large_cell": 0.34}, "below_conduction_band_in_HSE06_eV": 5.07}]}, "Si_Hf": {"stable_charges_in_HSE06": [1, 0, -1, -2], "charge_transition_levels": [{"transition": "(+1/0)", "above_valence_band_eV": {"HSE06": 0.97, "PBE0": 1.36, "r2SCAN": 0.28, "r2SCAN_in_the_large_cell": 0.29}, "below_conduction_band_in_HSE06_eV": 5.11}, {"transition": "(0/-1)", "above_valence_band_eV": {"HSE06": 4.96, "PBE0": 5.35, "r2SCAN": 4.11, "r2SCAN_in_the_large_cell": 4.12}, "below_conduction_band_in_HSE06_eV": 1.12}, {"transition": "(-1/-2)", "above_valence_band_eV": {"HSE06": 5.06, "PBE0": 5.46, "r2SCAN": 4.37, "r2SCAN_in_the_large_cell": 4.38}, "below_conduction_band_in_HSE06_eV": 1.02}]}}, "states": [{"method": "HSE06", "charge": 2, "stable_for_fermi_levels_eV": [0.0, 0.63], "net_spin_μB": 3, "structure": "One Al lies 0.35 Å from a 7-fold site of Hf, with 6 O at 1.90 to 1.97 Å. One Si lies 0.35 Å from a 7-fold site of Hf, with 4 O at 1.65 to 1.69 Å. Those two atoms are 4.04 Å apart. Its largest moments, in μB, are 0.75 on O, 0.61 on O, 0.57 on O, 0.42 on O, 0.33 on O and 0.17 on O.", "energy_eV": {"HSE06": 30276.965}, "of_which_Kumagai_Oba_correction_eV": -0.637, "nearest_atoms": ["Al 1.57 1.27 -0.01", "Si -1.57 -1.27 0.01", "O -2.17 -2.56 -0.82", "O -0.71 -0.36 -1.10", "O -0.79 -2.01 1.31", "O -2.60 -0.23 0.86", "O 2.92 2.31 -0.86", "O 1.81 2.23 1.62", "O 0.07 0.45 0.84", "O 0.55 2.63 -0.94", "O 2.14 0.07 -1.42", "O 2.56 -0.06 1.05", "O -3.17 0.12 -1.62", "O 0.86 -2.22 -0.99", "O -3.40 -2.78 1.63", "O 2.98 -2.75 -0.98"], "next_state_found": {"method": "HSE06", "higher_by_eV": {"HSE06": 0.0}, "net_spin_μB": 1, "structure": "One Si lies 0.39 Å from a 7-fold site of Hf, with 6 O at 1.76 to 1.86 Å. One Al lies 0.33 Å from a 7-fold site of Hf, with 6 O at 1.90 to 1.97 Å. Those two atoms are 3.47 Å apart. Its largest moments, in μB, are 0.74 on O, -0.74 on O, 0.55 on O, 0.38 on O, 0.23 on O and -0.20 on O. With opposed moments it may be a broken-symmetry stand-in, in which case the true spin state and the gaps to other spins may differ."}}, {"method": "HSE06", "charge": 1, "stable_for_fermi_levels_eV": [0.63, 0.85], "net_spin_μB": 2, "structure": "One Al lies 0.36 Å from a 7-fold site of Hf, with 6 O at 1.91 to 1.96 Å. One Si lies 0.40 Å from a 7-fold site of Hf, with 6 O at 1.75 to 1.85 Å. Those two atoms are 3.38 Å apart. Its largest moments, in μB, are 0.75 on O, 0.73 on O, 0.21 on O and 0.21 on O.", "energy_eV": {"HSE06": 30277.593}, "of_which_Kumagai_Oba_correction_eV": -0.402, "nearest_atoms": ["Al 1.28 1.10 0.02", "Si -1.28 -1.10 -0.02", "O -0.98 -0.21 -1.49", "O -2.65 -0.21 0.73", "O -0.17 0.08 0.81", "O -1.07 -2.08 1.51", "O -2.24 -2.46 -0.83", "O 0.02 -2.20 -0.78", "O 1.54 2.10 1.62", "O 0.32 2.49 -0.93", "O 1.88 -0.10 -1.39", "O 2.63 2.19 -0.87", "O 2.33 -0.16 1.07"], "next_state_found": {"method": "HSE06", "higher_by_eV": {"HSE06": 0.1}, "net_spin_μB": 2, "structure": "One Si lies 0.38 Å from a 7-fold site of Hf, with 6 O at 1.76 to 1.86 Å. One Al lies on a 7-fold site of Hf, with 6 O at 1.89 to 2.15 Å. Those two atoms are 3.56 Å apart. Its largest moments, in μB, are 0.74 on O, 0.55 on O, 0.37 on O and 0.22 on O."}}, {"method": "HSE06", "charge": 0, "stable_for_fermi_levels_eV": [0.85, 0.98], "net_spin_μB": 1, "structure": "One Al lies 0.32 Å from a 7-fold site of Hf, with 6 O at 1.86 to 2.31 Å. One Si lies 0.66 Å from a 7-fold site of Hf, with 4 O at 1.63 to 1.67 Å. Those two atoms are 3.99 Å apart. Its largest moments, in μB, are 0.76 on O and 0.17 on O.", "energy_eV": {"HSE06": 30278.446}, "of_which_Kumagai_Oba_correction_eV": 0, "nearest_atoms": ["Al 1.25 1.55 0.11", "Si -1.25 -1.55 -0.11", "O -2.39 -2.58 -0.65", "O -1.02 -0.19 -1.03", "O 0.17 -2.20 -0.70", "O -1.02 -1.82 1.52", "O 0.18 2.86 -0.65", "O 2.76 2.36 -0.62", "O 1.53 2.28 1.83", "O 1.78 0.19 -1.14", "O -0.09 0.66 1.21", "O 2.36 -0.05 1.35", "O -3.05 0.02 1.32"], "next_state_found": {"method": "HSE06", "higher_by_eV": {"HSE06": 0.1}, "net_spin_μB": 1, "structure": "One Al lies 0.33 Å from a 7-fold site of Hf, with 6 O at 1.85 to 2.36 Å. One Si lies on a 7-fold site of Hf, with 5 O at 1.68 to 1.88 Å. Those two atoms are 3.96 Å apart. Its largest moments, in μB, are 0.67 on O and 0.25 on O."}}, {"method": "HSE06", "charge": -1, "stable_for_fermi_levels_eV": [0.98, 5.18], "net_spin_μB": 0, "structure": "One Si lies 0.86 Å from a 7-fold site of Hf, with 4 O at 1.63 to 1.69 Å. One Al lies 0.34 Å from a 7-fold site of Hf, with 6 O at 1.88 to 2.02 Å. Those two atoms are 3.15 Å apart.", "energy_eV": {"HSE06": 30279.428}, "of_which_Kumagai_Oba_correction_eV": 0.489, "nearest_atoms": ["Si -1.21 1.00 -0.19", "Al 1.21 -1.00 0.19", "O -2.45 0.10 -0.75", "O 0.17 0.26 -0.75", "O -1.13 0.74 1.46", "O -0.93 2.41 -1.07", "O 1.49 0.03 1.76", "O 2.21 -2.30 1.25", "O 2.69 -0.01 -0.66", "O 1.86 -2.27 -1.20", "O -0.32 -1.94 1.10", "O -0.34 3.16 1.38", "O -0.86 -2.21 -1.45"], "next_state_found": {"method": "HSE06", "higher_by_eV": {"HSE06": 0.15}, "net_spin_μB": 0, "structure": "One Al lies on a 7-fold site of Hf, with 6 O at 1.90 to 2.16 Å. One Si lies on a 7-fold site of Hf, with 5 O at 1.73 to 1.86 Å. Those two atoms are 3.78 Å apart."}}, {"method": "HSE06", "charge": -2, "stable_for_fermi_levels_eV": null, "net_spin_μB": 1, "structure": "One Si lies 0.81 Å from a 7-fold site of Hf, with 3 O at 1.66 to 1.68 Å. One Al lies 0.32 Å from a 7-fold site of Hf, with 6 O at 1.89 to 2.02 Å. Those two atoms are 3.17 Å apart. Its largest moments, in μB, are 0.60 on Si.", "energy_eV": {"HSE06": 30284.827}, "of_which_Kumagai_Oba_correction_eV": 1.113}, {"method": "HSE06", "charge": -3, "stable_for_fermi_levels_eV": [5.18, 6.08], "net_spin_μB": 0, "structure": "One Al lies 0.38 Å from a 7-fold site of Hf, with 6 O at 1.81 to 2.00 Å. One Si lies 0.93 Å from a 7-fold site of Hf, with 3 O at 1.68 to 1.72 Å and 1 Hf at 2.73 Å. Those two atoms are 3.16 Å apart.", "energy_eV": {"HSE06": 30289.795}, "of_which_Kumagai_Oba_correction_eV": 1.87, "nearest_atoms": ["Al 1.22 -0.98 0.20", "Si -1.22 0.98 -0.20", "O -2.45 -0.07 -0.66", "O 0.17 0.15 -0.74", "O -1.11 0.73 1.51", "O 2.23 -2.24 1.22", "O 1.49 0.08 1.77", "O 2.73 0.01 -0.62", "O 1.88 -2.23 -1.23", "O -0.31 -1.93 1.07", "Hf 0.34 1.73 -2.30", "O -0.37 3.24 1.30", "O -0.88 -2.20 -1.49"], "next_state_found": {"method": "HSE06", "higher_by_eV": {"HSE06": 0.34}, "net_spin_μB": 0, "structure": "One Al lies on a 7-fold site of Hf, with 6 O at 1.84 to 2.08 Å. One Si lies 0.49 Å from a 7-fold site of Hf, with 3 O at 1.73 to 1.82 Å. Those two atoms are 3.93 Å apart."}}], "search": {"charges_tried": [-7, -6, -5, -4, -3, -2, -1, 0, 1, 2], "r2SCAN_relaxations_in_the_small_cell": 572, "r2SCAN_relaxations_in_the_main_cell": 80, "HSE06_relaxations": 58}, "host_crystal": {"lattice": "relaxed in r²SCAN", "primitive_cell_Å": ["0.0000 5.0304 0.0000", "0.0000 0.0000 5.0591", "5.2463 0.0000 0.0000"], "atoms_Å": ["Hf 0.1704 1.1720 0.0018", "Hf 5.0759 3.8585 2.5313", "Hf 2.4527 1.1720 2.5313", "Hf 2.7936 3.8585 0.0018", "O 0.6975 2.1630 1.8247", "O 4.5489 2.8675 4.3542", "O 1.9257 2.1630 4.3542", "O 3.3206 2.8675 1.8247", "O 1.2181 4.8348 3.7957", "O 4.0283 0.1956 1.2662", "O 1.4051 4.8348 1.2662", "O 3.8412 0.1956 3.7957"], "static_permittivity_in_r2SCAN_xx_yy_zz": [19.2, 23.7, 22.0], "supercells": {"small": {"atoms": 96, "nearest_image_Å": 10.5}, "main": {"atoms": 144, "nearest_image_Å": 12.4, "matrix": [[-2, 1, -1], [1, -2, -1], [-1, -2, 1]], "k_point": [0.188, 0.187, -0.25]}, "large": {"atoms": 312, "nearest_image_Å": 16}}}, "notes_on_the_results": {"notes_with_values_in_HSE06_unless_they_name_another_method": ["In HSE06 this host's cell holds several electrons about 0.5 eV under the conduction band even around isovalent Zr, so a level within 0.7 eV of that band may be partly the host's own.", "Al_Hf–Si_Hf(+2) has another spin within 0.1 eV, so its spin is undecided.", "As the cell gives it, Al_Hf–Si_Hf would also take the charge -4 and -5 within 0.7 eV of the conduction band. That isn't counted, as those electrons may be the host's own, and so may those of any level as near to that band.", "Al_Hf–Si_Hf(+1) has a state in which atoms of the host have joined or left their sites to take the further holes, which isn't counted. It would lie under the less positive charges for a Fermi level below 1.51 eV. The state that is given lies 1.19 eV above it.", "Al_Hf–Si_Hf(+2) has a state in which atoms of the host have joined or left their sites to take the further holes, which isn't counted. It would lie under the less positive charges for a Fermi level below 1.19 eV. The state that is given lies 1.09 eV above it.", "As the cell gives it, Al_Hf would also take the charge -3, -5 and -6 within 0.7 eV of the conduction band. That isn't counted, as those electrons may be the host's own, and so may those of any level as near to that band.", "Al_Hf(+1) has a state in which atoms of the host have joined or left their sites to take the further holes, which isn't counted. It would lie under the less positive charges for a Fermi level below 1.29 eV. The state that is given lies 1.09 eV above it.", "Al_Hf(+2) has a state in which atoms of the host have joined or left their sites to take the further holes, which isn't counted. It would lie under the less positive charges for a Fermi level below 1.13 eV.", "As the cell gives it, Si_Hf would also take the charge -4, -6 and -8 within 0.7 eV of the conduction band. That isn't counted, as those electrons may be the host's own, and so may those of any level as near to that band.", "Si_Hf(-8) has a state in which atoms of the host have left their sites, which isn't counted, whether the host or a guest holds the further electrons. It would lie under the more positive charges for a Fermi level above 5.80 eV.", "Si_Hf(-7) has a state in which atoms of the host have left their sites, which isn't counted, whether the host or a guest holds the further electrons. It would lie under the more positive charges for a Fermi level above 5.89 eV.", "Si_Hf(-5) has a state in which atoms of the host have left their sites, which isn't counted, whether the host or a guest holds the further electrons. It would lie under the more positive charges for a Fermi level above 5.77 eV.", "Si_Hf(-4) has a state in which atoms of the host have left their sites, which isn't counted, whether the host or a guest holds the further electrons. It would lie under the more positive charges for a Fermi level above 5.66 eV.", "Si_Hf(-3) has a state in which atoms of the host have left their sites, which isn't counted, whether the host or a guest holds the further electrons. It would lie under the more positive charges for a Fermi level above 5.55 eV.", "In HSE06 the host traps a hole by itself, 0.30 eV from the band's edge, so a further one that a defect holds no more than 0.05 eV deeper isn't counted."]}, "run_times": ["search of many r²SCAN relaxations, four at a time, in the small cell, 12 runs (96 atoms): 1,848 to 7,582 s each on 16 vCPUs (AMD EPYC, Intel Xeon).", "r²SCAN relaxation, in the main cell, 81 runs: 77 to 645 s each on 8 vCPUs (AMD EPYC, Intel Xeon).", "HSE06 band edges, in the primitive cell (12 atoms): 27 s on 32 vCPUs (AMD EPYC).", "r²SCAN band edges, in the primitive cell, 2 runs (12 atoms): 8 to 29 s each on 32 vCPUs (AMD EPYC).", "HSE06 relaxation, in the main cell, 59 runs: 7 to 26 s each on one H100.", "r²SCAN relaxation, in the large cell, 8 runs: 5 to 19 s each on one H100.", "PBE0 relaxation, in the main cell, 8 runs: 7 to 21 s each on one H100.", "PBE0 band edges, in the primitive cell (12 atoms): 25 s on 32 vCPUs (AMD EPYC)."]}